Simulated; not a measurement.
{"material": "Hf0.5Zr0.5O2 with Ce on 6.25% of the cation sites, as a (111) film at 0% biaxial strain", "wanted": "its permittivity, stiffness and piezoelectric constants", "series": ["Hf0.5Zr0.5O2 with 2 X on cation sites, in a cell of 32 formula units, as a (111) film at 0% strain: the element X changes", "Fluorite oxides with 2 Ce on cation sites, in a cell of 32 formula units, as a (111) film at 0% strain: the host changes", "Hf0.5Zr0.5O2 with n Ce on cation sites, in a cell of 32 formula units, as a (111) film at 0% strain: the number n changes", "Hf0.5Zr0.5O2 with 2 Ce on cation sites, in a cell of 32 formula units, as a (111) film: the strain changes"], "method": "Plane-wave PAW DFT in our DFT code, at 0 K, in a neutral periodic cell of 32 formula units, Hf15Zr15Ce2O64, with a smooth cutoff centred at 570 eV (510 in HSE06). Structures were searched with the learned potential PET-MAD, and relaxed on the forces of r²SCAN+rVV10. The cations are in one fixed quasi-random arrangement. The search for the tetragonal phase leans against forms in which Hf and Zr lose their eighth bond, so such a form can lie lower. The film is a bulk cell with no surfaces, whose plane is held at this strain from the same composition's stress-free polar phase (positive is tensile). It can stretch and shear out of that plane. The other phases are clamped to that plane, each in the lowest of the orientations that fit it best. One that wasn't found may last in an orientation that fits less well. Values in r²SCAN, PBEsol and LDA are each relaxed again in that functional, on its own lattice. Gaps are between the last filled and the first empty level on four k-points that include Γ, after a search for lower electronic states, and HSE06's are on the r²SCAN+rVV10 structures. Optical permittivities and Born charges are by perturbation theory, on k-points that our DFT code refines. The ions' harmonic response, the stiffness and the Berry phases are by finite differences on the k-point (¼, ¼, ¼).", "definitions": "Permittivities are relative and at fixed strain, stiffnesses are at fixed field, and piezoelectric constants are the proper ones. All are those of one domain, with no part from moving walls, hopping defects or a change of phase. Axes 1, 2 and 3 are x, y and z, which lie along or near each cell's a, b and c. In the polar phase a is the long axis, and c points along the polarisation as counted from the fluorite structure. The tetragonal phase has a cell like the fluorite's, and its fourfold axis is that of its largest shift, which is usually a. d33f is along the normal of the film, with the plane across it clamped. A mean is a third of the trace. Stiffnesses are the slopes of the stress in the strained state, and C13 is that of σ3. The effective polar frequency is that at which one vibration with all the Born charges' strength would give the ions' part of the permittivity. The shifts are means along axis 3, for a field or a strain along it, and linearity is tested only there. Coordinations are Hoppe's effective ones.", "known_errors": ["Mean errors of r²SCAN+rVV10 against measurements at room temperature, with marks that were set beforehand: monoclinic and polar fluorites' static permittivity, 17% on 4 values (mark 25%); bulk yttria-stabilised zirconia's static permittivity, 21% on 4 values (mark 20%) and 44% on 1 change with doping, which misses; doped tetragonal and cubic films' static permittivity, 41% on 6 values (mark 25%), which misses; yttria-stabilised zirconia's optical permittivity, 9% on 1 value (mark 10%).", "For HfO2 and its alloys alone, the sizes were off by these amounts: static permittivity −31 to +145% (8 values).", "For ZrO2 and its alloys alone, the sizes were off by these amounts: static permittivity −11 to +27% (6 values); optical permittivity +9% (1 value).", "Laboratories differ by up to about half on these permittivities. Stiffnesses, piezoelectric constants, strained films and uncompensated vacancies weren't checked against measurements.", "Against denser k-meshes, in one or two doped cells, the semilocal permittivities, stiffnesses and e33 moved by 0.2% at most, and the shears' e by under 2%, but the one k-point splits tetragonal HfO2's two equal principal values by up to 6%.", "In 16 polar cells VASP, along our DFT code's patterns of shifts, differed on average by 2.9% in the ions' part of ε33, 3.7% in e33 and 0.6% in C33.", "In 3 doped hafnias, the standard deviation between two or three quasi-random arrangements was 0 to 2% in the monoclinic phase's mean static permittivity, 1 to 5% in the polar one's, 18 to 39% in the tetragonal one's and 7 to 43% in e33.", "In 5 doped zirconias, the standard deviation between two or three quasi-random arrangements was 0 to 1% in the monoclinic phase's mean static permittivity, 1 to 10% in the polar one's, 2 to 7% in the tetragonal one's and 3 to 32% in e33."], "doubts": ["Some of these results are doubtful; see the notes after them."], "phases": {"polar orthorhombic (Pca2₁)": {"mean_static_permittivity": {"r²SCAN+rVV10": 24.2, "r²SCAN": 24.9, "PBEsol": 25.6, "LDA": 24.1}, "static_permittivity_normal_to_the_film": {"r²SCAN+rVV10": 24.3, "r²SCAN": 25.1, "PBEsol": 25.7, "LDA": 24.2}, "static_permittivity_11_22_33": {"r²SCAN+rVV10": [21.0, 25.9, 25.5], "r²SCAN": [21.5, 27.0, 26.3], "PBEsol": [22.3, 28.0, 26.5], "LDA": [21.1, 26.2, 24.9]}, "mean_optical_permittivity": {"r²SCAN+rVV10": 5.03, "r²SCAN": 5.01, "PBEsol": 5.5, "LDA": 5.5}, "e33_C_per_m2": {"r²SCAN+rVV10": -1.56, "r²SCAN": -1.39, "PBEsol": -1.46, "LDA": -1.65}, "e31_C_per_m2": {"r²SCAN+rVV10": -1.56, "r²SCAN": -1.82, "PBEsol": -1.47, "LDA": -1.16}, "e32_C_per_m2": {"r²SCAN+rVV10": -1.64, "r²SCAN": -1.64, "PBEsol": -1.56, "LDA": -1.5}, "e15_C_per_m2": {"r²SCAN+rVV10": -0.2, "r²SCAN": -0.25, "PBEsol": -0.19, "LDA": -0.11}, "e24_C_per_m2": {"r²SCAN+rVV10": 0.69, "r²SCAN": 0.68, "PBEsol": 0.73, "LDA": 0.76}, "d33f_pm_per_V": {"r²SCAN+rVV10": -2.64, "r²SCAN": -2.91, "PBEsol": -2.49, "LDA": -2.12}, "C11_C22_C33_GPa": {"r²SCAN+rVV10": [379, 395, 383], "r²SCAN": [356, 394, 387], "PBEsol": [365, 381, 371], "LDA": [401, 400, 383]}, "C23_C13_C12_GPa": {"r²SCAN+rVV10": [132, 116, 151], "r²SCAN": [132, 108, 140], "PBEsol": [131, 117, 148], "LDA": [140, 133, 167]}, "C44_C55_C66_GPa": {"r²SCAN+rVV10": [89, 88, 126], "r²SCAN": [88, 82, 121], "PBEsol": [83, 82, 119], "LDA": [88, 91, 129]}, "gap_eV": {"r²SCAN+rVV10": 2.37, "r²SCAN": 2.33, "PBEsol": 2.08, "LDA": 2.15, "HSE06": 3.99}, "lattice_constants_A": {"r²SCAN+rVV10": [5.265, 5.072, 5.095], "r²SCAN": [5.281, 5.084, 5.11], "PBEsol": [5.255, 5.067, 5.088], "LDA": [5.209, 5.031, 5.047]}, "what_explains_them_in_r²SCAN+rVV10": {"angles_deg": [89.9, 90.0, 90.0], "volume_per_cation_site_A3": 34.02, "density_g_per_cm3": 8.161, "by_element": {"Ce": {"coordination": 6.7, "bond_A": 2.264, "bader_charge_e": 2.41, "mean_born_charge_e": 5.5, "shift_against_O_pm_per_MV_per_cm": 1.08, "shift_against_O_pm_per_percent_of_strain": -1.77}, "Hf": {"coordination": 6.8, "bond_A": 2.136, "bader_charge_e": 2.73, "mean_born_charge_e": 5.28, "shift_against_O_pm_per_MV_per_cm": 0.79, "shift_against_O_pm_per_percent_of_strain": -1.07}, "Zr": {"coordination": 6.7, "bond_A": 2.148, "bader_charge_e": 2.69, "mean_born_charge_e": 5.36, "shift_against_O_pm_per_MV_per_cm": 0.85, "shift_against_O_pm_per_percent_of_strain": -1.13}, "O": {"coordination": 3.4, "bond_A": 2.146, "bader_charge_e": -1.35, "mean_born_charge_e": -2.67}}, "mean_stress_in_the_plane_GPa": 0.3, "anions'_mean_polar_shift_A": 0.279, "effective_polar_frequency_per_cm": 300, "ions'_part_of_the_permittivity_33": {"linear": 20.5, "between fields of ±1 MV/cm": 20.6}, "with_the_ions_clamped": {"e33_C_per_m2": 0.64, "C33_GPa": 430}, "ions'_part_of_e33_C_per_m2": {"linear": -2.2, "between strains of ±0.5%": -2.2}}}, "tetragonal (P4₂/nmc)": {"orientation": "It has its fourfold axis at about 55° to the film's normal.", "mean_static_permittivity": {"r²SCAN+rVV10": 60.8, "r²SCAN": 79.5, "PBEsol": 62.6, "LDA": 46.1}, "static_permittivity_normal_to_the_film": {"r²SCAN+rVV10": 66.0, "r²SCAN": 88.5, "PBEsol": 65.9, "LDA": 46.5}, "static_permittivity's_principal_values": {"r²SCAN+rVV10": [19.0, 71.2, 92.2], "r²SCAN": [19.0, 93.2, 126.5], "PBEsol": [20.4, 75.3, 92.0], "LDA": [20.8, 53.9, 63.5]}, "mean_optical_permittivity": {"r²SCAN+rVV10": 5.07, "r²SCAN": 5.04, "PBEsol": 5.55, "LDA": 5.57}, "gap_eV": {"r²SCAN+rVV10": 2.75, "r²SCAN": 2.69, "PBEsol": 2.45, "LDA": 2.53, "HSE06": 4.28}, "lattice_constants_A": {"r²SCAN+rVV10": [5.216, 5.085, 5.091], "r²SCAN": [5.239, 5.096, 5.103], "PBEsol": [5.199, 5.077, 5.084], "LDA": [5.138, 5.038, 5.046]}, "share_of_Hf_and_Zr_with_eight_bonds_of_those_that_vacancies_allow": {"r²SCAN+rVV10": 1.0, "r²SCAN": 1.0, "PBEsol": 1.0, "LDA": 1.0}, "what_explains_them_in_r²SCAN+rVV10": {"angles_deg": [89.8, 90.6, 90.4], "volume_per_cation_site_A3": 33.75, "density_g_per_cm3": 8.226, "by_element": {"Ce": {"coordination": 7.5, "bond_A": 2.292, "bader_charge_e": 2.42, "mean_born_charge_e": 5.38, "shift_against_O_pm_per_MV_per_cm": 1.95}, "Hf": {"coordination": 6.5, "bond_A": 2.14, "bader_charge_e": 2.74, "mean_born_charge_e": 5.35, "shift_against_O_pm_per_MV_per_cm": 3.42}, "Zr": {"coordination": 6.7, "bond_A": 2.157, "bader_charge_e": 2.7, "mean_born_charge_e": 5.43, "shift_against_O_pm_per_MV_per_cm": 2.9}, "O": {"coordination": 3.3, "bond_A": 2.157, "bader_charge_e": -1.35, "mean_born_charge_e": -2.69}}, "mean_stress_in_the_plane_GPa": 0.4, "anions'_mean_tetragonal_shift_along_a_b_c_A": [0.26, 0.0, 0.04], "effective_polar_frequency_per_cm": 177, "ions'_part_of_the_permittivity_33": {"linear": 76.4, "between fields of ±1 MV/cm": 75.6}}}, "monoclinic (P2₁/c)": {"orientation": "It has its long axis (when stress-free) at about 55° to the film's normal, its twofold axis at about 55° to the film's normal and the normal within its acute angle.", "mean_static_permittivity": {"r²SCAN+rVV10": 34.5, "r²SCAN": 29.9, "PBEsol": 32.6}, "static_permittivity_normal_to_the_film": {"r²SCAN+rVV10": 27.4, "r²SCAN": 24.8, "PBEsol": 27.1}, "static_permittivity's_principal_values": {"r²SCAN+rVV10": [17.7, 26.1, 59.8], "r²SCAN": [17.8, 26.2, 45.8], "PBEsol": [18.6, 26.7, 52.6]}, "mean_optical_permittivity": {"r²SCAN+rVV10": 4.85, "r²SCAN": 4.82, "PBEsol": 5.28}, "gap_eV": {"r²SCAN+rVV10": 2.53, "r²SCAN": 2.47, "PBEsol": 2.26, "HSE06": 4.14}, "lattice_constants_A": {"r²SCAN+rVV10": [5.09, 5.197, 5.404], "r²SCAN": [5.1, 5.216, 5.435], "PBEsol": [5.084, 5.194, 5.402]}, "no_value": {"LDA": "It relaxed to a structure nearer to the polar phase. It ended 0.37 Å rms from the pure polar phase, with 8 atoms over 0.7 Å from its sites, and 47% of the way to the monoclinic phase."}, "what_explains_them_in_r²SCAN+rVV10": {"angles_deg": [85.3, 88.5, 90.6], "volume_per_cation_site_A3": 35.6, "density_g_per_cm3": 7.798, "by_element": {"Ce": {"coordination": 6.4, "bond_A": 2.263, "bader_charge_e": 2.42, "mean_born_charge_e": 5.42, "shift_against_O_pm_per_MV_per_cm": 0.69}, "Hf": {"coordination": 6.2, "bond_A": 2.114, "bader_charge_e": 2.73, "mean_born_charge_e": 5.29, "shift_against_O_pm_per_MV_per_cm": 0.55}, "Zr": {"coordination": 6.2, "bond_A": 2.133, "bader_charge_e": 2.69, "mean_born_charge_e": 5.34, "shift_against_O_pm_per_MV_per_cm": 0.55}, "O": {"coordination": 3.2, "bond_A": 2.132, "bader_charge_e": -1.35, "mean_born_charge_e": -2.66}}, "mean_stress_in_the_plane_GPa": 2.6, "effective_polar_frequency_per_cm": 238, "ions'_part_of_the_permittivity_33": {"linear": 14.1, "between fields of ±1 MV/cm": 14.1}}}}, "r²SCAN+rVV10_structure_of_the_polar_phase": {"cell_A": [[10.531, 0.012, 0.008], [-0.01, 10.145, 0.008], [-0.01, 0.012, 10.19]], "fractional_positions": {"Ce": "0.9900 0.9991 0.9945; 0.7591 0.4973 0.7451", "Hf": "0.9846 0.9898 0.5003; 0.0176 0.7579 0.2494; 0.9862 0.4902 0.4961; 0.0164 0.2614 0.7482; 0.7338 0.7596 0.4975; 0.7331 0.2544 0.4969; 0.5144 0.7599 0.7526; 0.5155 0.7580 0.2496; 0.4838 0.4919 0.0014; 0.4838 0.4895 0.5003; 0.5135 0.2551 0.7501; 0.2667 0.9904 0.2513; 0.2366 0.7552 0.0003; 0.2344 0.7575 0.4995; 0.2355 0.2621 0.0021", "Zr": "0.0172 0.7561 0.7468; 0.9863 0.4902 0.0027; 0.0156 0.2600 0.2543; 0.7617 0.9914 0.7461; 0.7664 0.9900 0.2531; 0.7343 0.7612 0.0051; 0.7657 0.4924 0.2501; 0.7327 0.2604 0.0004; 0.4833 0.9925 0.0021; 0.4835 0.9891 0.5007; 0.5148 0.2580 0.2503; 0.2652 0.9899 0.7509; 0.2668 0.4909 0.7497; 0.2670 0.4928 0.2522; 0.2346 0.2557 0.5003", "O": "0.8632 0.8550 0.8712; 0.8834 0.8533 0.6225; 0.8684 0.8536 0.3760; 0.8802 0.8505 0.1297; 0.9390 0.5914 0.8226; 0.8243 0.5927 0.5545; 0.9383 0.5870 0.3140; 0.8155 0.5881 0.0658; 0.8731 0.3475 0.8776; 0.8856 0.3515 0.6192; 0.8653 0.3556 0.3754; 0.8838 0.3573 0.1273; 0.9279 0.0911 0.8010; 0.8134 0.0844 0.5596; 0.9356 0.0882 0.3194; 0.8116 0.0939 0.0753; 0.6134 0.8983 0.8755; 0.6315 0.8880 0.6246; 0.6158 0.8912 0.3761; 0.6322 0.8953 0.1275; 0.6792 0.6702 0.8281; 0.5756 0.6489 0.5802; 0.6844 0.6616 0.3197; 0.5664 0.6585 0.0741; 0.6080 0.3873 0.8782; 0.6273 0.3828 0.6192; 0.6162 0.3936 0.3744; 0.6329 0.3953 0.1248; 0.6813 0.1599 0.8191; 0.5672 0.1529 0.5730; 0.6824 0.1591 0.3208; 0.5643 0.1604 0.0710; 0.3673 0.8535 0.8752; 0.3833 0.8519 0.6244; 0.3655 0.8540 0.3742; 0.3853 0.8554 0.1253; 0.4361 0.5892 0.8223; 0.3201 0.5899 0.5687; 0.4360 0.5910 0.3230; 0.3190 0.5903 0.0715; 0.3646 0.3543 0.8742; 0.3839 0.3537 0.6244; 0.3669 0.3559 0.3750; 0.3840 0.3563 0.1240; 0.4292 0.0903 0.8208; 0.3166 0.0884 0.5721; 0.4332 0.0886 0.3208; 0.3134 0.0907 0.0723; 0.1229 0.8843 0.8699; 0.1340 0.8927 0.6222; 0.1163 0.8934 0.3751; 0.1415 0.8867 0.1289; 0.1866 0.6559 0.8217; 0.0709 0.6558 0.5698; 0.1844 0.6594 0.3223; 0.0679 0.6607 0.0701; 0.1185 0.3922 0.8755; 0.1334 0.3920 0.6252; 0.1178 0.3935 0.3761; 0.1363 0.3984 0.1263; 0.1748 0.1518 0.8303; 0.0672 0.1575 0.5703; 0.1844 0.1579 0.3217; 0.0693 0.1728 0.0769"}}, "notes_on_the_results": {"doubts": ["The methods disagree widely on the tetragonal phase's mean static permittivity: from 46.1 to 79.5.", "In every method the monoclinic cell lies 34 to 39% of the way from the pure phase to the tetragonal phase, so its permittivity can be far from an undistorted one's."]}, "run_times": ["one phase's search with PET-MAD, and its r²SCAN+rVV10 relaxations in our DFT code, 6 runs (96 atoms): 213 to 394 s each on 4 vCPUs (AMD EPYC).", "one phase's r²SCAN+rVV10 relaxations in our DFT code as a clamped film, with starts and steps from PET-MAD, 3 runs (96 atoms): 210 to 464 s each on 8 vCPUs (AMD EPYC, Intel Xeon).", "r²SCAN+rVV10 relaxations and responses to fields and strains, for 3 phases, in our DFT code (96 atoms): 7,184 s on 16 vCPUs (AMD EPYC 9755).", "the phases relaxed again in r²SCAN, in our DFT code, with steps from PET-MAD (96 atoms): 268 s on 8 vCPUs (Intel Xeon).", "r²SCAN relaxations and responses to fields and strains, for 3 phases, in our DFT code (96 atoms): 4,301 s on 16 vCPUs (AMD EPYC 9755).", "the phases relaxed again in PBEsol, in our DFT code, with steps from PET-MAD (96 atoms): 210 s on 8 vCPUs (AMD EPYC 9755).", "PBEsol relaxations and responses to fields and strains, for 3 phases, in our DFT code (96 atoms): 2,800 s on 16 vCPUs (AMD EPYC 9755).", "the phases relaxed again in LDA, in our DFT code, with steps from PET-MAD (96 atoms): 629 s on 8 vCPUs (Intel Xeon).", "LDA relaxations and responses to fields and strains, for 2 phases, in our DFT code (96 atoms): 1,644 s on 16 vCPUs (Intel Xeon).", "HSE06 single points in our DFT code, with a search for lower electronic states (96 atoms): 1,474 s on 16 vCPUs (Intel Xeon)."]}